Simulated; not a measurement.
{"material": "amorphous Lu₂O₃ on InSb", "family": "amorphous insulators on silicon, germanium and other cubic channels", "design": {"channel": "InSb", "host": "Lu", "guest": null, "share": 0.4, "nitrogen": 0}, "what": "one periodic stack of amorphous Lu₂O₃ and InSb(001), with two interfaces", "formula": "In48Lu70O117Sb40", "method": "A stack is periodic, with two abrupt interfaces on InSb(001), and has no native oxide, interlayer, hydrogen or fixed charge. Both of the channel's faces end in In. The insulator has just enough extra anions to take the electrons of the faces' cut bonds. The insulator was melted and quenched between the faces by the learned potential PET-MAD, with every mass set to 25 u, under restraints that keep the channel whole, its back bonds free of anions, the anions apart and the film unpolarised. Then r²SCAN relaxed it for up to about eight steps at one k-point, with the channel's inner planes held, and lined up the two sides by the potentials at their atoms. The insulator's edges are medians over 6 cells of the glass alone, which PET-MAD quenched and r²SCAN relaxed. They are from PBE0 with 1/ε∞ of exact exchange, in one snapshot of PET-MAD's zero-point and 300 K vibrations. The channel's edges are HSE06's at r²SCAN's lattice, with the valence edge raised as spin–orbit coupling raises r²SCAN's. The code is our DFT code, but for the channel's lattice and spin–orbit shift and the glass's ε∞, which are VASP's.", "check_against_measurements": {"summary": "This method failed its check, against internal photoemission from one group on 12 channels and photoemission from seven groups on silicon. Between channels, a change in the insulator's conduction edge over the channel's valence edge was 0.68 eV off (root mean square), where 0.5 was allowed and predicting no change gives 0.70. A change of insulator was 0.69 eV off for electrons, against 0.64, and 0.87 for holes, against 0.92. Without silica, both were about twice as far off as predicting no change. Against internal photoemission, the conduction edges of insulators other than silica lay 0.5 eV too low on silicon, on average, and 0.5 eV too high on germanium. Barriers for holes were 0.7 eV too high on average, and Al₂O₃'s and HfO₂'s on silicon 0.9 to 2.3 eV too high. Nine of the alloy channels weren't compared, SiGe among them. The channel's gap, which the barrier for electrons subtracts, is unchecked, as are the density, the permittivity and the bonds.", "properties": {}}, "caveats": ["The potential feels no long-range field, and it sets where the ions near the interface end up, and so the interface's dipole. Melting eight pairs again in r²SCAN moved their mean barriers by up to 0.7 eV, and the standard errors leave that out.", "A stack has a gap if r²SCAN gives it over 0.3 eV at its one k-point. The others are averaged in, and the mean is unsound if they are the majority.", "By our own rule, a cell is partly crystallised if its cations' strongest Bragg peak is over half a perfect crystal's. Glassy ones have 0.15 to 0.4 of it, and some lie between.", "The hybrid's gaps of these glasses can miss those of real films by about 2 eV either way. Silica's is 9.9 eV against a measured 8.9 (Afanas'ev and Stesmans, 2000)."], "caution": "Some of these results are doubtful; see the notes after them.", "this_stack": {"electron_barrier_ev": 2.705, "hole_barrier_ev": 2.773, "r2scan_gap_at_one_k_point_ev": 0.999}, "mean_of_all_stacks": {"electron_barrier_ev": 2.969, "hole_barrier_ev": 2.509, "percent_with_a_gap": 100.0}, "partly_crystallised": false, "strongest_bragg_peak_of_the_cations": 0.205, "mean_atom_of_the_channel_faces": {"bonds_to_insulator_anions": 2.375, "bonds_to_insulator_cations": 0.375, "bonds_along_the_face": 0.0, "share_with_under_four_bonds": 0.0}, "largest_force_left_ev_angstrom": 0.243, "quench_ps": 13.8, "structure_from_learned_potential": {"lattice_angstrom": [[13.113, 0.0, 0.0], [0.0, 13.113, 0.0], [0.0, 0.0, 33.455]], "sites_fractional": [["In", 0.9765, 0.9195, 0.5062], ["In", 0.2727, 0.2384, 0.4882], ["In", 0.9761, 0.3784, 0.5099], ["In", 0.2452, 0.7593, 0.4771], ["In", 0.4705, 0.9488, 0.4856], ["In", 0.7612, 0.2649, 0.4696], ["In", 0.5326, 0.5448, 0.5088], ["In", 0.7562, 0.7238, 0.4823], ["Sb", 0.1219, 0.3573, 0.4465], ["Sb", 0.392, 0.1151, 0.4391], ["Sb", 0.1011, 0.8767, 0.4364], ["Sb", 0.3886, 0.619, 0.4462], ["Sb", 0.6047, 0.3899, 0.444], ["Sb", 0.8844, 0.1033, 0.4473], ["Sb", 0.6283, 0.8617, 0.4393], ["Sb", 0.8955, 0.5933, 0.445], ["In", 0.9932, 0.2385, 0.3933], ["In", 0.2466, 0.0014, 0.3928], ["In", 0.986, 0.7358, 0.3915], ["In", 0.2494, 0.4991, 0.3956], ["In", 0.5046, 0.2548, 0.391], ["In", 0.7507, 0.0008, 0.3929], ["In", 0.498, 0.7442, 0.3911], ["In", 0.7481, 0.4989, 0.3939], ["Sb", 0.125, 0.125, 0.343], ["Sb", 0.375, 0.375, 0.343], ["Sb", 0.125, 0.625, 0.343], ["Sb", 0.375, 0.875, 0.343], ["Sb", 0.625, 0.125, 0.343], ["Sb", 0.875, 0.375, 0.343], ["Sb", 0.625, 0.625, 0.343], ["Sb", 0.875, 0.875, 0.343], ["In", 0.0, 0.0, 0.294], ["In", 0.25, 0.25, 0.294], ["In", 0.0, 0.5, 0.294], ["In", 0.25, 0.75, 0.294], ["In", 0.5, 0.0, 0.294], ["In", 0.75, 0.25, 0.294], ["In", 0.5, 0.5, 0.294], ["In", 0.75, 0.75, 0.294], ["Sb", 0.125, 0.375, 0.245], ["Sb", 0.375, 0.125, 0.245], ["Sb", 0.125, 0.875, 0.245], ["Sb", 0.375, 0.625, 0.245], ["Sb", 0.625, 0.375, 0.245], ["Sb", 0.875, 0.125, 0.245], ["Sb", 0.625, 0.875, 0.245], ["Sb", 0.875, 0.625, 0.245], ["In", 0.0, 0.25, 0.196], ["In", 0.25, 0.0, 0.196], ["In", 0.0, 0.75, 0.196], ["In", 0.25, 0.5, 0.196], ["In", 0.5, 0.25, 0.196], ["In", 0.75, 0.0, 0.196], ["In", 0.5, 0.75, 0.196], ["In", 0.75, 0.5, 0.196], ["Sb", 0.125, 0.125, 0.147], ["Sb", 0.375, 0.375, 0.147], ["Sb", 0.125, 0.625, 0.147], ["Sb", 0.375, 0.875, 0.147], ["Sb", 0.625, 0.125, 0.147], ["Sb", 0.875, 0.375, 0.147], ["Sb", 0.625, 0.625, 0.147], ["Sb", 0.875, 0.875, 0.147], ["In", 0.0063, 0.9991, 0.0985], ["In", 0.2347, 0.2624, 0.0964], ["In", 0.0086, 0.4944, 0.0977], ["In", 0.2524, 0.7454, 0.0955], ["In", 0.4984, 0.0042, 0.0968], ["In", 0.7501, 0.2482, 0.0991], ["In", 0.488, 0.5109, 0.0963], ["In", 0.7496, 0.7502, 0.0959], ["Sb", 0.1413, 0.401, 0.0415], ["Sb", 0.3769, 0.1417, 0.0496], ["Sb", 0.1332, 0.8785, 0.0478], ["Sb", 0.3627, 0.6317, 0.0332], ["Sb", 0.6235, 0.3821, 0.0541], ["Sb", 0.8855, 0.1327, 0.0507], ["Sb", 0.6237, 0.8807, 0.0466], ["Sb", 0.8932, 0.6329, 0.0508], ["In", 0.9762, 0.2985, 0.0055], ["In", 0.2945, 0.9834, 0.0044], ["In", 0.9811, 0.7845, 0.9964], ["In", 0.2343, 0.6285, 0.9588], ["In", 0.5148, 0.2562, 0.0021], ["In", 0.7909, 0.9761, 0.0062], ["In", 0.481, 0.7854, 0.9922], ["In", 0.7683, 0.4925, 0.0117], ["O", 0.967, 0.8773, 0.7372], ["O", 0.4954, 0.6385, 0.6497], ["O", 0.6028, 0.4521, 0.5558], ["Lu", 0.9817, 0.497, 0.7186], ["O", 0.2865, 0.0882, 0.8777], ["O", 0.7013, 0.1808, 0.8922], ["O", 0.2963, 0.331, 0.5411], ["Lu", 0.2927, 0.7894, 0.8013], ["Lu", 0.4592, 0.3662, 0.568], ["O", 0.5598, 0.9767, 0.7276], ["Lu", 0.7195, 0.5811, 0.5783], ["O", 0.6616, 0.6335, 0.5189], ["O", 0.0876, 0.7035, 0.9576], ["Lu", 0.8897, 0.9477, 0.906], ["Lu", 0.881, 0.9368, 0.6853], ["O", 0.8087, 0.0313, 0.7338], ["O", 0.5543, 0.9653, 0.5373], ["O", 0.7273, 0.8696, 0.6884], ["O", 0.4404, 0.0178, 0.7984], ["O", 0.5629, 0.2459, 0.5633], ["O", 0.5475, 0.9621, 0.8918], ["O", 0.9564, 0.502, 0.9099], ["O", 0.3645, 0.3498, 0.7462], ["Lu", 0.6135, 0.0916, 0.5719], ["O", 0.297, 0.7137, 0.661], ["O", 0.0169, 0.1288, 0.7184], ["O", 0.8571, 0.718, 0.9059], ["O", 0.8735, 0.7935, 0.5215], ["Lu", 0.6482, 0.0503, 0.926], ["Lu", 0.9071, 0.4576, 0.8381], ["Lu", 0.2132, 0.4835, 0.5544], ["O", 0.0831, 0.9756, 0.6696], ["O", 0.8797, 0.0641, 0.643], ["Lu", 0.0398, 0.9306, 0.6029], ["O", 0.1462, 0.5598, 0.7292], ["Lu", 0.8298, 0.7125, 0.8401], ["Lu", 0.6404, 0.4792, 0.8414], ["O", 0.2612, 0.0669, 0.7493], ["O", 0.1311, 0.2297, 0.785], ["Lu", 0.1788, 0.5897, 0.6625], ["Lu", 0.3121, 0.4054, 0.9403], ["Lu", 0.8006, 0.4725, 0.9208], ["Lu", 0.3816, 0.5105, 0.8493], ["Lu", 0.4937, 0.8737, 0.5873], ["O", 0.3615, 0.6644, 0.8336], ["Lu", 0.21, 0.8586, 0.6687], ["Lu", 0.1886, 0.3376, 0.828], ["O", 0.8164, 0.4844, 0.7153], ["O", 0.2413, 0.1774, 0.6249], ["O", 0.6611, 0.1373, 0.6911], ["Lu", 0.9891, 0.656, 0.5391], ["O", 0.1655, 0.6659, 0.5204], ["Lu", 0.434, 0.7433, 0.6928], ["Lu", 0.7862, 0.6404, 0.7378], ["O", 0.8207, 0.4329, 0.6001], ["O", 0.5043, 0.3147, 0.8571], ["Lu", 0.54, 0.9211, 0.8323], ["Lu", 0.3963, 0.9685, 0.7374], ["Lu", 0.4752, 0.3084, 0.7937], ["O", 0.1702, 0.4856, 0.9401], ["O", 0.9934, 0.4238, 0.7758], ["O", 0.5739, 0.7794, 0.8033], ["O", 0.6114, 0.388, 0.6994], ["O", 0.6578, 0.5465, 0.639], ["O", 0.1078, 0.7678, 0.8792], ["O", 0.4761, 0.3729, 0.954], ["O", 0.0402, 0.4929, 0.5487], ["Lu", 0.1605, 0.224, 0.5728], ["Lu", 0.2949, 0.0615, 0.8153], ["O", 0.0165, 0.521, 0.6539], ["O", 0.3895, 0.8656, 0.8605], ["O", 0.6777, 0.5506, 0.7787], ["Lu", 0.0185, 0.1235, 0.8416], ["O", 0.3103, 0.4835, 0.6748], ["O", 0.2258, 0.5982, 0.5989], ["O", 0.3277, 0.887, 0.5044], ["O", 0.2112, 0.9268, 0.8109], ["O", 0.3975, 0.5209, 0.5542], ["O", 0.0139, 0.2402, 0.9469], ["O", 0.4739, 0.1421, 0.913], ["O", 0.6254, 0.2433, 0.7781], ["O", 0.0478, 0.7364, 0.5881], ["O", 0.2326, 0.9979, 0.947], ["Lu", 0.2523, 0.9804, 0.5489], ["Lu", 0.8609, 0.9372, 0.7851], ["O", 0.0687, 0.0951, 0.5964], ["O", 0.3473, 0.9493, 0.6773], ["O", 0.7918, 0.7775, 0.7782], ["Lu", 0.5549, 0.2429, 0.6629], ["O", 0.9125, 0.9807, 0.5593], ["O", 0.903, 0.8481, 0.6289], ["O", 0.7776, 0.5543, 0.8606], ["O", 0.3338, 0.2291, 0.8139], ["Lu", 0.8144, 0.1886, 0.675], ["O", 0.0127, 0.0042, 0.7974], ["O", 0.7102, 0.5737, 0.959], ["Lu", 0.4969, 0.4935, 0.6766], ["Lu", 0.1003, 0.9952, 0.7419], ["O", 0.454, 0.3718, 0.6313], ["O", 0.8103, 0.0576, 0.9521], ["O", 0.8442, 0.3728, 0.9742], ["O", 0.0843, 0.727, 0.6725], ["O", 0.299, 0.3843, 0.8765], ["Lu", 0.9436, 0.685, 0.6367], ["O", 0.7591, 0.1653, 0.5619], ["Lu", 0.0958, 0.5646, 0.7997], ["O", 0.4219, 0.9243, 0.9721], ["O", 0.2027, 0.8957, 0.6059], ["O", 0.3924, 0.2058, 0.6829], ["O", 0.9058, 0.1963, 0.8051], ["Lu", 0.3955, 0.989, 0.9116], ["Lu", 0.6603, 0.7193, 0.6573], ["Lu", 0.5787, 0.2765, 0.9139], ["O", 0.2921, 0.7605, 0.9318], ["O", 0.5478, 0.7164, 0.9398], ["O", 0.8913, 0.1081, 0.8799], ["O", 0.1678, 0.2775, 0.6938], ["O", 0.7645, 0.3794, 0.8146], ["Lu", 0.1467, 0.8593, 0.9283], ["O", 0.169, 0.3807, 0.6042], ["Lu", 0.7188, 0.3809, 0.7522], ["O", 0.8215, 0.8219, 0.9895], ["O", 0.9972, 0.8941, 0.9498], ["O", 0.6504, 0.4226, 0.9043], ["Lu", 0.3043, 0.4971, 0.7418], ["O", 0.3805, 0.7606, 0.5753], ["Lu", 0.5352, 0.6339, 0.7771], ["O", 0.6878, 0.7401, 0.5949], ["O", 0.7337, 0.8988, 0.9148], ["Lu", 0.1615, 0.1326, 0.9207], ["Lu", 0.7951, 0.8614, 0.5814], ["Lu", 0.0661, 0.7462, 0.7359], ["Lu", 0.7302, 0.7559, 0.9432], ["Lu", 0.9106, 0.1381, 0.5841], ["O", 0.4899, 0.4729, 0.802], ["O", 0.2655, 0.2505, 0.9354], ["O", 0.1866, 0.8569, 0.7317], ["O", 0.8658, 0.3307, 0.883], ["Lu", 0.4159, 0.723, 0.8919], ["O", 0.0034, 0.2755, 0.5582], ["O", 0.5294, 0.8427, 0.6512], ["Lu", 0.7501, 0.4333, 0.6592], ["Lu", 0.0775, 0.151, 0.6604], ["O", 0.3765, 0.5578, 0.9206], ["Lu", 0.7809, 0.233, 0.8402], ["O", 0.0747, 0.4414, 0.8496], ["O", 0.246, 0.4852, 0.8028], ["Lu", 0.0715, 0.8733, 0.8349], ["O", 0.53, 0.0995, 0.63], ["O", 0.8145, 0.6735, 0.6763], ["O", 0.8197, 0.3557, 0.515], ["Lu", 0.3667, 0.0768, 0.6395], ["Lu", 0.981, 0.2542, 0.7561], ["O", 0.9513, 0.6293, 0.7495], ["O", 0.1125, 0.2374, 0.8724], ["Lu", 0.6535, 0.8472, 0.7522], ["O", 0.874, 0.6312, 0.5811], ["Lu", 0.259, 0.2263, 0.7413], ["Lu", 0.3661, 0.2302, 0.8806], ["Lu", 0.2016, 0.7534, 0.5726], ["O", 0.3976, 0.8101, 0.7514], ["Lu", 0.0054, 0.6553, 0.9026], ["Lu", 0.7158, 0.3223, 0.5692], ["O", 0.954, 0.2595, 0.6398], ["Lu", 0.2868, 0.3243, 0.6533], ["O", 0.1103, 0.8949, 0.5404], ["O", 0.8337, 0.2834, 0.7255], ["O", 0.6128, 0.7041, 0.7231], ["O", 0.6235, 0.1858, 0.9673], ["Lu", 0.664, 0.0936, 0.7529], ["Lu", 0.6206, 0.9799, 0.6645], ["Lu", 0.9898, 0.403, 0.6069], ["O", 0.0755, 0.9941, 0.8821], ["O", 0.4343, 0.5895, 0.7282], ["O", 0.1391, 0.7234, 0.7945], ["O", 0.3852, 0.993, 0.5854], ["O", 0.9639, 0.6218, 0.8366], ["Lu", 0.0644, 0.3818, 0.9104], ["O", 0.9024, 0.8647, 0.8441], ["O", 0.6875, 0.9744, 0.7982], ["Lu", 0.8538, 0.2059, 0.9295], ["O", 0.5325, 0.5796, 0.8724], ["Lu", 0.3864, 0.6255, 0.6043], ["Lu", 0.5482, 0.5383, 0.9339], ["O", 0.6771, 0.9596, 0.6034], ["O", 0.2164, 0.1272, 0.5271], ["O", 0.7094, 0.2828, 0.636]]}, "structure_after_r2scan": {"lattice_angstrom": [[13.113, 0.0, 0.0], [0.0, 13.113, 0.0], [0.0, 0.0, 33.455]], "sites_fractional": [["In", 0.9706, 0.9351, 0.504], ["In", 0.27, 0.2442, 0.4862], ["In", 0.9679, 0.3938, 0.5083], ["In", 0.2485, 0.7587, 0.4773], ["In", 0.467, 0.9545, 0.485], ["In", 0.7604, 0.2366, 0.486], ["In", 0.5365, 0.5415, 0.5046], ["In", 0.7562, 0.7306, 0.4809], ["Sb", 0.1183, 0.3621, 0.446], ["Sb", 0.3881, 0.1184, 0.4381], ["Sb", 0.1042, 0.8738, 0.4367], ["Sb", 0.3887, 0.619, 0.445], ["Sb", 0.6162, 0.3724, 0.4482], ["Sb", 0.8872, 0.1002, 0.4467], ["Sb", 0.6247, 0.8649, 0.4391], ["Sb", 0.8927, 0.5968, 0.4442], ["In", 0.9946, 0.2405, 0.3933], ["In", 0.2444, 0.9986, 0.3928], ["In", 0.9881, 0.7368, 0.3913], ["In", 0.2484, 0.4992, 0.3954], ["In", 0.5066, 0.2561, 0.3916], ["In", 0.7496, 0.0002, 0.3929], ["In", 0.4975, 0.7444, 0.3905], ["In", 0.7458, 0.4935, 0.3955], ["Sb", 0.125, 0.125, 0.343], ["Sb", 0.375, 0.375, 0.343], ["Sb", 0.125, 0.625, 0.343], ["Sb", 0.375, 0.875, 0.343], ["Sb", 0.625, 0.125, 0.343], ["Sb", 0.875, 0.375, 0.343], ["Sb", 0.625, 0.625, 0.343], ["Sb", 0.875, 0.875, 0.343], ["In", 0.0, 0.0, 0.294], ["In", 0.25, 0.25, 0.294], ["In", 0.0, 0.5, 0.294], ["In", 0.25, 0.75, 0.294], ["In", 0.5, 0.0, 0.294], ["In", 0.75, 0.25, 0.294], ["In", 0.5, 0.5, 0.294], ["In", 0.75, 0.75, 0.294], ["Sb", 0.125, 0.375, 0.245], ["Sb", 0.375, 0.125, 0.245], ["Sb", 0.125, 0.875, 0.245], ["Sb", 0.375, 0.625, 0.245], ["Sb", 0.625, 0.375, 0.245], ["Sb", 0.875, 0.125, 0.245], ["Sb", 0.625, 0.875, 0.245], ["Sb", 0.875, 0.625, 0.245], ["In", 0.0, 0.25, 0.196], ["In", 0.25, 0.0, 0.196], ["In", 0.0, 0.75, 0.196], ["In", 0.25, 0.5, 0.196], ["In", 0.5, 0.25, 0.196], ["In", 0.75, 0.0, 0.196], ["In", 0.5, 0.75, 0.196], ["In", 0.75, 0.5, 0.196], ["Sb", 0.125, 0.125, 0.147], ["Sb", 0.375, 0.375, 0.147], ["Sb", 0.125, 0.625, 0.147], ["Sb", 0.375, 0.875, 0.147], ["Sb", 0.625, 0.125, 0.147], ["Sb", 0.875, 0.375, 0.147], ["Sb", 0.625, 0.625, 0.147], ["Sb", 0.875, 0.875, 0.147], ["In", 0.0053, 0.0015, 0.0986], ["In", 0.2355, 0.2619, 0.0962], ["In", 0.0069, 0.4961, 0.0978], ["In", 0.2518, 0.7459, 0.096], ["In", 0.4992, 0.0039, 0.0968], ["In", 0.7476, 0.2502, 0.0985], ["In", 0.4893, 0.5104, 0.0955], ["In", 0.7492, 0.7495, 0.0957], ["Sb", 0.1432, 0.4042, 0.0425], ["Sb", 0.375, 0.1391, 0.0495], ["Sb", 0.1305, 0.8779, 0.0485], ["Sb", 0.3616, 0.6319, 0.0355], ["Sb", 0.6163, 0.3761, 0.0515], ["Sb", 0.8867, 0.1361, 0.0505], ["Sb", 0.6266, 0.8827, 0.0463], ["Sb", 0.8898, 0.6297, 0.05], ["In", 0.9816, 0.3003, 0.0049], ["In", 0.2918, 0.98, 0.0054], ["In", 0.982, 0.7835, 0.997], ["In", 0.232, 0.6284, 0.9593], ["In", 0.5058, 0.2473, 0.9971], ["In", 0.7973, 0.9759, 0.0065], ["In", 0.4801, 0.7861, 0.9939], ["In", 0.7659, 0.4868, 0.0113], ["O", 0.9566, 0.8904, 0.7343], ["O", 0.4885, 0.6356, 0.65], ["O", 0.5991, 0.4622, 0.5562], ["Lu", 0.9702, 0.5044, 0.7168], ["O", 0.2915, 0.0901, 0.8796], ["O", 0.7069, 0.1889, 0.8952], ["O", 0.2908, 0.3383, 0.5383], ["Lu", 0.2804, 0.7822, 0.794], ["Lu", 0.4517, 0.3724, 0.5658], ["O", 0.5515, 0.9852, 0.7264], ["Lu", 0.7162, 0.595, 0.576], ["O", 0.659, 0.6394, 0.5158], ["O", 0.0863, 0.7039, 0.9578], ["Lu", 0.8916, 0.9503, 0.9059], ["Lu", 0.8687, 0.9457, 0.683], ["O", 0.8026, 0.0457, 0.7317], ["O", 0.5542, 0.9706, 0.5358], ["O", 0.7174, 0.8808, 0.6871], ["O", 0.4359, 0.018, 0.7985], ["O", 0.558, 0.255, 0.5622], ["O", 0.5545, 0.008, 0.8877], ["O", 0.9571, 0.5063, 0.9107], ["O", 0.3574, 0.3573, 0.7472], ["Lu", 0.6065, 0.0993, 0.5697], ["O", 0.2878, 0.7223, 0.6603], ["O", 0.0045, 0.1408, 0.7162], ["O", 0.8522, 0.723, 0.9051], ["O", 0.8705, 0.805, 0.5194], ["Lu", 0.6587, 0.0569, 0.9292], ["Lu", 0.9024, 0.4602, 0.8366], ["Lu", 0.2064, 0.4923, 0.5524], ["O", 0.0801, 0.9877, 0.668], ["O", 0.8765, 0.0759, 0.6418], ["Lu", 0.0348, 0.9421, 0.601], ["O", 0.1371, 0.5624, 0.7287], ["Lu", 0.8281, 0.7175, 0.8388], ["Lu", 0.6361, 0.4848, 0.8414], ["O", 0.2517, 0.0706, 0.7515], ["O", 0.1299, 0.254, 0.7782], ["Lu", 0.1724, 0.5968, 0.6621], ["Lu", 0.3112, 0.4095, 0.9401], ["Lu", 0.8005, 0.4778, 0.9202], ["Lu", 0.3749, 0.5231, 0.8493], ["Lu", 0.4914, 0.8748, 0.5851], ["O", 0.357, 0.6791, 0.8342], ["Lu", 0.203, 0.8673, 0.6683], ["Lu", 0.1897, 0.3417, 0.8259], ["O", 0.8054, 0.4956, 0.7127], ["O", 0.2398, 0.1843, 0.6191], ["O", 0.6528, 0.1455, 0.6893], ["Lu", 0.9865, 0.6703, 0.5385], ["O", 0.1672, 0.6708, 0.5212], ["Lu", 0.4271, 0.7488, 0.6899], ["Lu", 0.7783, 0.6502, 0.7363], ["O", 0.8158, 0.4444, 0.5986], ["O", 0.5063, 0.3076, 0.8572], ["Lu", 0.5391, 0.9308, 0.8338], ["Lu", 0.3891, 0.9728, 0.7372], ["Lu", 0.4684, 0.3143, 0.7945], ["O", 0.1676, 0.4863, 0.9409], ["O", 0.9784, 0.4334, 0.7746], ["O", 0.5702, 0.787, 0.8025], ["O", 0.6028, 0.3963, 0.6963], ["O", 0.6647, 0.5659, 0.6359], ["O", 0.1045, 0.7712, 0.8796], ["O", 0.4765, 0.3813, 0.9544], ["O", 0.034, 0.5051, 0.5477], ["Lu", 0.1527, 0.2323, 0.5691], ["Lu", 0.2921, 0.0611, 0.8169], ["O", 0.0104, 0.5314, 0.6521], ["O", 0.4137, 0.8774, 0.8726], ["O", 0.6732, 0.5575, 0.7783], ["Lu", 0.0166, 0.1237, 0.8423], ["O", 0.3004, 0.4862, 0.6754], ["O", 0.2266, 0.6009, 0.5988], ["O", 0.3257, 0.8897, 0.5042], ["O", 0.2251, 0.9154, 0.8178], ["O", 0.3945, 0.5257, 0.5501], ["O", 0.0183, 0.2425, 0.9463], ["O", 0.4615, 0.1638, 0.924], ["O", 0.6111, 0.2543, 0.7723], ["O", 0.0481, 0.7425, 0.5885], ["O", 0.2306, 0.0024, 0.9488], ["Lu", 0.2482, 0.9868, 0.5469], ["Lu", 0.8571, 0.9468, 0.7838], ["O", 0.0587, 0.1076, 0.5941], ["O", 0.3389, 0.9586, 0.677], ["O", 0.7879, 0.7877, 0.7771], ["Lu", 0.548, 0.2506, 0.6606], ["O", 0.9038, 0.9929, 0.5583], ["O", 0.8981, 0.8585, 0.6266], ["O", 0.7755, 0.5582, 0.86], ["O", 0.329, 0.2308, 0.8143], ["Lu", 0.8094, 0.1955, 0.6761], ["O", 0.0189, 0.0075, 0.7963], ["O", 0.71, 0.5746, 0.9602], ["Lu", 0.4768, 0.4945, 0.6786], ["Lu", 0.0908, 0.0074, 0.7376], ["O", 0.4437, 0.3798, 0.6292], ["O", 0.8213, 0.0603, 0.9535], ["O", 0.8463, 0.3717, 0.9732], ["O", 0.0778, 0.7353, 0.6724], ["O", 0.3, 0.3907, 0.8757], ["Lu", 0.9388, 0.6947, 0.636], ["O", 0.7527, 0.1793, 0.5493], ["Lu", 0.0863, 0.5675, 0.7977], ["O", 0.4236, 0.927, 0.9744], ["O", 0.1984, 0.9042, 0.6047], ["O", 0.3843, 0.2125, 0.681], ["O", 0.9044, 0.196, 0.805], ["Lu", 0.4041, 0.0025, 0.9153], ["Lu", 0.6553, 0.7279, 0.6556], ["Lu", 0.5797, 0.2816, 0.9144], ["O", 0.2896, 0.7635, 0.9355], ["O", 0.5478, 0.7188, 0.942], ["O", 0.8913, 0.1121, 0.8806], ["O", 0.1652, 0.2761, 0.6894], ["O", 0.7573, 0.38, 0.8142], ["Lu", 0.1476, 0.8621, 0.9284], ["O", 0.1624, 0.3867, 0.6015], ["Lu", 0.71, 0.389, 0.7513], ["O", 0.8226, 0.82, 0.992], ["O", 0.9958, 0.8918, 0.9497], ["O", 0.6491, 0.4285, 0.904], ["Lu", 0.2936, 0.5023, 0.7421], ["O", 0.38, 0.7619, 0.5747], ["Lu", 0.531, 0.6419, 0.7762], ["O", 0.6743, 0.7557, 0.592], ["O", 0.7323, 0.9032, 0.9185], ["Lu", 0.1609, 0.1358, 0.9207], ["Lu", 0.79, 0.8721, 0.5793], ["Lu", 0.0512, 0.7572, 0.7345], ["Lu", 0.7298, 0.758, 0.9449], ["Lu", 0.9021, 0.1493, 0.5828], ["O", 0.486, 0.4792, 0.8039], ["O", 0.2569, 0.2588, 0.9346], ["O", 0.177, 0.8651, 0.7323], ["O", 0.8685, 0.3355, 0.8828], ["Lu", 0.4145, 0.7291, 0.8944], ["O", 0.9943, 0.2864, 0.5559], ["O", 0.5222, 0.8488, 0.6491], ["Lu", 0.7403, 0.443, 0.6574], ["Lu", 0.0668, 0.1616, 0.6584], ["O", 0.372, 0.5634, 0.9214], ["Lu", 0.7839, 0.2365, 0.8424], ["O", 0.0697, 0.4415, 0.8476], ["O", 0.2406, 0.498, 0.8035], ["Lu", 0.0733, 0.8751, 0.8344], ["O", 0.5222, 0.1082, 0.6275], ["O", 0.8111, 0.6923, 0.6761], ["O", 0.8135, 0.3694, 0.5145], ["Lu", 0.3596, 0.0821, 0.6369], ["Lu", 0.9731, 0.263, 0.7563], ["O", 0.9425, 0.6367, 0.7483], ["O", 0.116, 0.2364, 0.8693], ["Lu", 0.6461, 0.856, 0.7513], ["O", 0.868, 0.6493, 0.5796], ["Lu", 0.2587, 0.2299, 0.7373], ["Lu", 0.364, 0.2356, 0.8812], ["Lu", 0.2026, 0.7583, 0.574], ["O", 0.3923, 0.8139, 0.7479], ["Lu", 0.0015, 0.6602, 0.9028], ["Lu", 0.7088, 0.3378, 0.5684], ["O", 0.9452, 0.2713, 0.6384], ["Lu", 0.2779, 0.33, 0.6488], ["O", 0.1015, 0.9079, 0.5391], ["O", 0.8275, 0.2962, 0.725], ["O", 0.6075, 0.7109, 0.722], ["O", 0.632, 0.1902, 0.9687], ["Lu", 0.6553, 0.1023, 0.7514], ["Lu", 0.6104, 0.9889, 0.6628], ["Lu", 0.982, 0.4123, 0.6054], ["O", 0.075, 0.9967, 0.8822], ["O", 0.4231, 0.5959, 0.7291], ["O", 0.1251, 0.7284, 0.7927], ["O", 0.3827, 0.9956, 0.5833], ["O", 0.9604, 0.6252, 0.8364], ["Lu", 0.0646, 0.3848, 0.9087], ["O", 0.9002, 0.8712, 0.843], ["O", 0.6851, 0.9826, 0.7962], ["Lu", 0.8556, 0.2123, 0.9314], ["O", 0.5286, 0.5856, 0.8731], ["Lu", 0.388, 0.6237, 0.6011], ["Lu", 0.5465, 0.541, 0.9341], ["O", 0.68, 0.9784, 0.6031], ["O", 0.2127, 0.1332, 0.5248], ["O", 0.7043, 0.2878, 0.633]]}, "definitions": "The barrier for holes is the channel's valence edge less the insulator's, and that for electrons is the insulator's conduction edge less the channel's. By our own rule, the glass's valence edge passes over one filled level for every 20 anions, which in oxides usually puts it 0.2 to 0.7 eV under the highest, and with nitrogen can put it further. Its conduction edge passes over up to as many empty levels that are spread over fewer than ten atoms.", "notes_on_the_results": {"caveats": ["The channel has next to no gap in this calculation, and any that the real one has would lower the barrier for electrons."]}, "run_times": ["r²SCAN and HSE06 on the channel's crystal in our DFT code (8 atoms): 59 s on 16 vCPUs (AMD EPYC).", "melt, quench and vibrations of the glass with PET-MAD, 6 runs (100 atoms): 776 to 1,995 s each on 4 vCPUs (AMD EPYC, Intel Xeon).", "r²SCAN relaxation of the glass in our DFT code, 6 runs (100 atoms): 135 to 831 s each on 16 vCPUs (AMD EPYC).", "levels of the glass in our DFT code, once with HSE06 and twice with dielectric-dependent PBE0, 6 runs (100 atoms): 531 to 915 s each on 16 vCPUs (AMD EPYC, Intel Xeon).", "melt and quench of the insulator on the channel with PET-MAD, 10 runs (275 atoms): 845 to 1,840 s each on 16 vCPUs (AMD EPYC, Intel Xeon).", "r²SCAN relaxation of the stack in our DFT code, 10 runs (275 atoms): 967 to 2,506 s each on 16 vCPUs (AMD EPYC, Intel Xeon)."]}